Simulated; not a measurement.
{"formula": "BiCrO4", "space_group": "P2_1/c", "property": "a calculation that gave no result", "of": {"calculation": "magnetocrystalline anisotropy", "settings": {"functional": "r2SCAN", "self-consistent": false}}, "method": {"name": "magnetocrystalline anisotropy, for the crystal as relaxed in r²SCAN+U+rVV10 (U = 1 eV on Cr)", "program": "dft"}, "notes": ["The remaining notes are on the crystal's structure and ground state.", "r²SCAN+U+rVV10 can choose the wrong magnetic order, or give one to a crystal that really has none."], "structure": {"cell": {"a": 6.866, "b": 7.192, "c": 8.223, "beta": 127.21}, "sites": [["Bi", "4e", 0.2268, 0.152, 0.4314], ["Cr", "4e", 0.3065, 0.6645, 0.6048], ["O", "4e", 0.134, 0.648, 0.0187], ["O", "4e", 0.1931, 0.0132, 0.9436], ["O", "4e", 0.3701, 0.6068, 0.8398], ["O", "4e", 0.3854, 0.213, 0.7738]], "relaxed_in": "r²SCAN+U+rVV10 (U = 1 eV on Cr)", "starting_structure": "a calculated one from the Alexandria database"}, "ground_state": {"method": "r²SCAN+U+rVV10", "program": "dft", "energy_above_hull_meV_per_atom": 59, "magnetic_order": "ferromagnetic"}, "notes_on_the_results": {"notes": ["The anisotropy is not settled, since the spins' response to spin–orbit coupling comes out unstable. An unstable response may be the method's fault, or the calculated collinear order may be no minimum.", "The remaining notes are on the crystal's structure and ground state.", "Another structure of this formula, one built by analogy with a form of BiVO₄, in space group I4_1/a, lies 8 meV per atom below the crystal.", "In our tests on oxides of tetravalent or pentavalent Cr, so narrow a gap in r²SCAN with a U was typically a quarter of HSE06's. So it may be several times too narrow, though the only one that we could set against measurement was too wide."]}, "run_times": {"this_calculation": ["r²SCAN single point with force-theorem magnetic anisotropy, stopped by an error, 3 runs (24 atoms, 48 k-points, spin-polarised): 69 s to 2.7 min each on 16 vCPUs (Intel Xeon), summing to 5.0 min."]}}